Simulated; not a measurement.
{"formula": "Cu2FeSnSe4", "space_group": "I-42m", "property": "surface energy and band edges", "of": {"face": "(1 1 0)", "terminations": ["Se, with 2 Cu at 0.10 Å beneath it as cut", "FeSnSe2, with Se at 1.93 Å beneath it as cut"]}, "method": {"name": "r²SCAN on a slab, with HSE06 for the band edges that are marked so", "program": "dft", "known_error": "Magnets with a gap are untested, and on ten faces of other crystals ionisation energies were on average 0.8 eV too low in r²SCAN and 0.4 eV off in HSE06, and up to 1.7 and 1.1 too low."}, "notes": ["The slab was started in the crystal's magnetic order, and no other was tried at the face.", "The band edges given are the crystal's own.", "The surface stress is rough: in our test on one face of a metal, it went from 0.8 to 1.9 N/m with the mesh and the thickness.", "The moments are sizes, for each element's outermost atoms, however deep those lie. Each is within a sphere whose radius is about 0.4 of its atom's shortest bond, so a change in that bond at the face changes the value by that alone.", "The cut breaks 4.4 Cu–Se (2.41 Å), 2.2 Fe–Se (2.44 Å) and 2.2 Sn–Se (2.60 Å) bonds per nm², for the two new faces together.", "The slab's two sides differ, so its energy and stress are their means, and any pair of numbers is in the order of the terminations.", "The slab's atoms weren't shaken in DFT, so any distortion that orders the orbitals at the face may have been missed. In our tests with a U on six faces whose ions have a choice of orbitals, shaking lowered two surface energies, by 12 and 23%.", "The slab is bare and stoichiometric. A learned potential (PET-OMat) chose its cut and starting positions, from which r²SCAN relaxed it, with its middle held. A reconstruction may have been missed.", "The values leave out spin–orbit coupling.", "The remaining notes are on the crystal's structure and ground state.", "r²SCAN can choose the wrong magnetic order, or give one to a crystal that really has none."], "caution": "Some of these results are doubtful; see the notes after them.", "values": {"mean_surface_energy_J_per_m2": 0.43, "ionisation_energy_eV": [5.45, 5.4], "electron_affinity_eV": [5.14, 5.08], "ionisation_energy_hse06_eV": [5.91, 5.77], "electron_affinity_hse06_eV": [4.88, 4.74], "work_function_eV": [5.37, 5.32], "mean_tensile_surface_stress_averaged_over_directions_N_per_m": 0.5, "outer_atoms_move_out_from_slab_middle_A": [{"Se": 0.04}, {"Fe": -0.75, "Sn": 0.29, "Se": 0.07}], "moment_within_spheres_of_topmost_atoms_μB": [{"Fe": 3.42}, {"Fe": 3.35}], "their_moment_within_spheres_in_the_crystal_μB": [{"Fe": 3.29}, {"Fe": 3.29}]}, "structure": {"cell": {"a": 5.731, "c": 11.198}, "sites": [["Cu", "4d", 0, 0.5, 0.25], ["Fe", "2a", 0, 0, 0], ["Sn", "2b", 0, 0, 0.5], ["Se", "8i", 0.238, 0.238, 0.1334]], "relaxed_in": "r²SCAN", "starting_structure": "a calculated one from the Materials Project", "slab": {"atoms": 48, "thickness_A": 24.3, "surface_cell": {"a": 6.91, "b": 6.91, "gamma": 71.8}}}, "ground_state": {"method": "r²SCAN", "program": "dft", "energy_above_hull_meV_per_atom": 28, "magnetic_order": "antiferromagnetic"}, "notes_on_the_results": {"notes": ["The slab has no gap. That may be because its faces have states of their own or charge passes between them, but also because its d or f electrons have filled other orbitals than in the crystal, so all its values are doubtful.", "HSE06 was run on a mesh that is coarse for a slab with no gap, so its band edges are less sure.", "Another cut of this face gives 0.5 J/m², as the mean of its two sides.", "The remaining notes are on the crystal's structure and ground state.", "Without a U, the gap in r²SCAN of a compound with moments on an open d shell can be several times too narrow."]}, "run_times": {"this_property": ["The learned potential PET-OMat, first guess at the structure, which DFT may not use (16 atoms): 9 s on 4 vCPUs (AMD EPYC).", "The learned potential PET-OMat, screening and relaxations of candidate slabs, 4 runs (at most 96 atoms): from 59 s (1 face) to 6.3 min (13 faces) on 16 vCPUs, summing to 11 min.", "r²SCAN relaxation in a fixed cell, 14 runs (spin-polarised, cell with vacuum): from 71 s (32 atoms, 9 k-points, 5 steps) to 14 min (64 atoms, 8 k-points, 17 steps) on 16 vCPUs (AMD EPYC), summing to 89 min.", "r²SCAN relaxation in a fixed cell (96 atoms, 18 k-points, spin-polarised, cell with vacuum, 8 steps): 15 min on 32 vCPUs (AMD EPYC).", "r²SCAN single point, 34 runs (spin-polarised): from 28 s (32 atoms, 4 k-points, cell with vacuum) to 15 min (96 atoms, 15 k-points, cell with vacuum) on 16 vCPUs (AMD EPYC), summing to 2.5 h.", "r²SCAN single point, 2 runs (96 atoms, 40 k-points, spin-polarised, cell with vacuum): 15 to 27 min each on 32 vCPUs.", "r²SCAN single point with band energies, 3 runs (spin-polarised, cell with vacuum): from 3.1 min (48 atoms, 16 k-points, bands at 20 k-points) to 20 min (128 atoms, 9 k-points, bands at 14 k-points) on 16 vCPUs (AMD EPYC), summing to 30 min.", "r²SCAN single point with band energies, 2 runs (16 atoms, bands at 1 k-point, spin-polarised): 32 s (3×3×3 k-mesh) and 61 s (64 k-points) on 4 vCPUs (AMD EPYC).", "HSE06 single point with band energies (16 atoms, 3×3×3 k-mesh, bands at 5 k-points, spin-polarised): 1.8 min on 16 vCPUs (AMD EPYC).", "HSE06 single point, 4 runs (spin-polarised, cell with vacuum): from 3.1 min (32 atoms, 4 k-points) to 18 min (48 atoms, 6 k-points) on 16 vCPUs (AMD EPYC), summing to 46 min.", "HSE06 single point (64 atoms, 6 k-points, spin-polarised, cell with vacuum): 9.7 min on 32 vCPUs (AMD EPYC).", "Together these used 123 vCPU-hours.", "These runs were for 7 cuts of its faces together."]}}